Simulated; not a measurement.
{"formula": "CaCo2(P2O7)2", "space_group": "P1", "property": "effective masses", "method": {"name": "r²SCAN+U without spin–orbit coupling or phonons, as the bare bands' conductivity masses, averaged over each edge's carriers at 300 K", "program": "The DFT code and BoltzTraP2 26.3.1"}, "notes": ["A carrier's mass is the harmonic mean over directions.", "The distance to the next band is the least at one k-point, among the states within 0.1 eV of the edge.", "The moments are held in their order, which a real crystal may have lost at 300 K. Another order, even of nearly the same energy, can halve or double a heavy mass.", "Values are capped at 50 mₑ. A heavier mass is only rough, and the interpolation's noise can make it far too light.", "These masses can depend strongly on the U, and with the same U two codes differed by a quarter in one of our tests. Real carriers in such a crystal may hop as small polarons, which are left out.", "The remaining notes are on the crystal's structure and ground state.", "In our tests on oxides, the gap in r²SCAN with a U missed measured ones by 0.5 eV on average, and was about as often too wide as too narrow.", "r²SCAN+U can choose the wrong magnetic order, or give one to a crystal that really has none."], "caution": "Some of these results are doubtful; see the notes after them.", "structure": {"cell": {"a": 6.343, "b": 6.25, "c": 6.965, "alpha": 65.37, "beta": 86.14, "gamma": 81.7}, "sites": [["Ca", "1a", 0.0619, -0.0719, 0.0887], ["Co", "1a", 0.217, 0.2032, 0.3992], ["Co", "1a", 0.516, 0.3559, 0.9697], ["P", "1a", 0.0019, 0.486, 0.9307], ["P", "1a", 0.2705, 0.6196, 0.5316], ["P", "1a", 0.4827, 0.9333, 0.824], ["P", "1a", 0.7379, 0.0659, 0.4154], ["O", "1a", 0.0748, 0.5933, 0.6907], ["O", "1a", 0.1985, 0.3164, 0.058], ["O", "1a", 0.2155, 0.52, 0.3764], ["O", "1a", 0.2652, 0.8855, 0.3949], ["O", "1a", 0.2708, 0.0621, 0.7134], ["O", "1a", 0.4702, 0.4988, 0.6566], ["O", "1a", 0.4617, 0.6731, 0.9603], ["O", "1a", 0.5372, 0.2279, 0.297], ["O", "1a", 0.5398, 0.0475, 0.9656], ["O", "1a", 0.662, 0.943, 0.6563], ["O", "1a", 0.8134, 0.8773, 0.341], ["O", "1a", 0.8373, 0.3243, 0.9463], ["O", "1a", 0.9136, 0.2076, 0.4192], ["O", "1a", 0.9303, 0.6832, -0.0064]], "relaxed_in": "r²SCAN+U (U = 2.3 eV on Co)", "starting_structure": "a calculated one from the Materials Project"}, "values": {"electron_mass_mₑ": 31, "electron_masses_by_direction_mₑ": {"at 3° from c": 12, "at 18° from [1−10]": "over 50", "at 23° from [110]": "over 50"}, "electron_density_of_states_mass_mₑ": 13, "effective_density_of_conduction_states_at_300_K_per_cm3": 1.2e+21, "distance_to_the_next_conduction_band_of_its_spin_eV": 0.22, "hole_mass_mₑ": 14, "hole_masses_by_direction_mₑ": {"at 17° from [110]": 7.4, "at 21° from [1−10]": 19, "at 18° from the normal to the ab plane": 31}, "hole_density_of_states_mass_mₑ": 11, "effective_density_of_valence_states_at_300_K_per_cm3": 9e+20, "distance_to_the_next_valence_band_of_its_spin_eV": 0.0}, "ground_state": {"method": "r²SCAN+U", "program": "dft", "energy_above_hull_meV_per_atom": 49, "magnetic_order": "antiferromagnetic"}, "notes_on_the_results": {"notes": ["Electrons: 12.3 mₑ at 3° from c, 96 at 18° from [1−10] and 150 at 23° from [110], with a harmonic mean of 30.6. Their density-of-states mass, with all bands and valleys, is 12.8 mₑ. At the edge's own wavevector, the next band of its spin lies 0.32 eV higher. Among the states within 0.1 eV of the edge, that vertical distance falls to about 0.22 eV.", "The gap of these bands, 1.23 eV, is well under HSE06's, 2.51, but HSE06 can overstate the gaps of such compounds, so either may be the nearer.", "The magnetic cell is twice as large as the crystal's primitive cell. That folds the bands, so the next band can be the same one, brought from another wavevector.", "The remaining notes are on the crystal's structure and ground state.", "The crystal's relaxation moved far from the starting structure.", "In r²SCAN+U, a start with all its Co switched from high to low spin relaxes to about 268 meV per switched Co above the ground state. A start with 1 of a cell's 2 Co atoms switched from high to low spin relaxes to about 268 meV per switched Co above the ground state, with its net moment held. Any remaining spins were started parallel, so each figure includes whatever that costs against their best order. The balance between spin states depends strongly on the U, so the real crystal may be in another."], "on_the_method": {"known_error": "We have no test on magnets or on bands as narrow as its electrons' and holes', whose masses depend strongly on the functional and the U, and whose real carriers often hop as small polarons."}}, "run_times": {"this_property": ["r²SCAN+U single point with band energies, 5 runs (42 atoms, 90 k-points, spin-polarised): from 74 s (bands at 1 k-point) to 6.0 min (bands at 320 k-points) on 16 vCPUs (AMD EPYC), summing to 19 min.", "BoltzTraP2, band interpolation and Boltzmann transport (42 atoms, 22 bands, 298 irreducible k-points): 6 s on 4 vCPUs (Intel Xeon).", "Together these used 5.2 vCPU-hours."]}}